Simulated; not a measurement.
{"formula": "Co2TaTe2", "space_group": "Pnma", "property": "band gap", "method": {"name": "HSE06, without phonons or spin–orbit coupling", "program": "dft", "known_error": "In our tests HSE06 left no gap in two magnets that are measured to have one of about 1 eV or more."}, "notes": ["The calculation keeps the crystal's symmetry, so it could miss a gap that needs orbitals or charges to order, or atoms to pair.", "The remaining notes are on the crystal's structure and ground state.", "r²SCAN+rVV10 can give a metal moments that are too large, or that the real one lacks, and can choose the wrong order.", "r²SCAN puts the magnetic metals Cr, Fe and Co too low in energy beside many of their compounds, so this crystal's energy above the hull may be too high."], "values": {"band_gap_eV": 0.0}, "structure": {"cell": {"a": 18.21, "b": 6.601, "c": 6.58}, "sites": [["Co", "8d", 0.1844, 0.0345, 0.0409], ["Co", "8d", 0.1845, 0.0355, 0.6552], ["Ta", "4c", 0.2342, 0.25, 0.3477], ["Ta", "4c", 0.2775, 0.25, 0.8484], ["Te", "4c", 0.0893, 0.25, 0.8491], ["Te", "4c", 0.3887, 0.25, 0.346], ["Te", "8d", 0.0978, 0.006, 0.3482]], "relaxed_in": "r²SCAN+rVV10", "starting_structure": "a calculated one from the Materials Project"}, "ground_state": {"method": "r²SCAN+rVV10", "program": "dft", "energy_above_hull_meV_per_atom": 52, "band_gap_eV": 0.0, "band_gap_with_spin_orbit_eV": 0.0, "magnetic_order": "antiferromagnetic"}, "run_times": {"this_property": ["HSE06 single point with band energies, 2 runs (40 atoms, 9 k-points, bands at 3 k-points, spin-polarised): 2.3 to 2.4 min each on 32 vCPUs (AMD EPYC).", "PBEsol+U single point, 5 runs (40 atoms, 9 k-points, spin-polarised): 36 s to 2.5 min each on 4 vCPUs (AMD EPYC), summing to 5.5 min.", "PBEsol+U search for the lowest filling of the orbitals (40 atoms, 9 k-points, spin-polarised, light settings): 3.6 min on 16 vCPUs (AMD EPYC).", "Together these used 3.8 vCPU-hours."]}}